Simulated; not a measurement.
{"formula": "LiEu4Ti3O12", "space_group": "P-1", "property": "relaxed structure and formation energy", "method": {"name": "r²SCAN", "program": "dft", "known_error": "On oxides and halides in our tests, it missed measured formation enthalpies by 0.07 eV per atom and volumes by 1% on average. Its competing phases and elements may have used any of our builds. Put on one zero, their energies agreed within 0.13 meV per atom in nine of ten, but about one magnetic run in fifty ended in another state."}, "notes": ["A learned potential took the relaxation's first steps, and DFT finished it. No distortion of lower symmetry was looked for, except any that an order of spins or orbitals brings, so the crystal may be unstable against one.", "The hull is built from a list of measured and predicted phases of these elements, in the same method. Most of those were relaxed by a learned potential and then loosely by DFT, which in a few left the potential's cell as it was.", "In our tests the cohesive energies of 22 transition metals missed by 0.4 eV per atom on average, and a compound carries its elements' errors in proportion.", "The states at the Fermi level are averaged over about 0.1 eV.", "A label such as Eu1 counts that element's sites, in the structure's order.", "Our list of phases has no other structure of this formula, so none was compared.", "r²SCAN can make the volume of a compound of divalent Eu 5% too small. It also binds trivalent Eu too weakly, by about 0.6 eV for each Eu atom beyond its usual error, in our test against measurement.", "r²SCAN can choose the wrong magnetic order in a metal."], "caution": "Some of these results are doubtful; see the notes after them.", "values": {"formation_energy_eV_per_atom": -3.288, "energy_above_hull_meV_per_atom": 6, "cohesive_energy_eV_per_atom": 6.21, "band_gap_eV": 0.0, "states_at_fermi_level_per_eV_per_atom": 0.69, "unenhanced_sommerfeld_coefficient_mJ_per_K2_per_mol_of_atoms": 1.63, "density_g_per_cm3": 6.79, "volume_Å3_per_atom": 11.62, "magnetic_order": "ferromagnetic", "kind_of_order_is_decided_in_this_method": true, "net_moment_μB_per_formula_unit": 25.0, "dimensions_of_bonding": 3, "is_polar": false, "nearest_neighbours_Å": {"Ti–O": 1.88, "Li–O": 2.07, "Eu–O": 2.3}, "neighbours": {"Li": "6 O (2 at 2.07, 2 at 2.09 and 2 at 2.11 Å) [LiO₆ octahedron]", "Eu1 and Eu2": "8 O at 2.30 to 2.89 Å [more O from 3.12 Å]", "Ti1, Ti2 and Ti3": "6 O at 1.88 to 2.03 Å [TiO₆ octahedron]", "O1": "1 Ti at 1.88 Å, 1 Li at 2.11 Å and 2 Eu at 2.31 and 2.38 Å", "O2 and O4": "2 Ti at 1.97 to 2.03 Å (151 to 152° apart) and 3 Eu at 2.44 to 2.89 Å", "O3 and O5": "1 Ti at 1.91 to 1.93 Å, 1 Li at 2.07 to 2.09 Å and 3 Eu at 2.30 to 2.57 Å", "O6": "2 Ti at 1.95 and 2.02 Å (153° apart) and 2 Eu at 2.38 and 2.49 Å"}, "shortest_distances_of_other_pairs_Å": {"Li–Eu": 3.01, "Eu–Ti": 3.12, "Eu–Eu": 3.64, "Li–Ti": 3.87, "Ti–Ti": 3.87}, "lowest_mixture_of_other_formulas": [{"formula": "Eu7Ti6O21", "space_group": "P-1", "share_of_atoms": 0.425, "formation_energy_eV_per_atom": -3.414, "structure_is_by_analogy": true}, {"formula": "Eu2TiO5", "space_group": "Pnma", "share_of_atoms": 0.3, "formation_energy_eV_per_atom": -3.311, "structure_is_from": "the Materials Project"}, {"formula": "Li2TiO3", "space_group": "C2/c", "share_of_atoms": 0.15, "formation_energy_eV_per_atom": -2.871, "structure_is_from": "the Materials Project"}, {"formula": "Eu3TiO6", "space_group": "Cmc2_1", "share_of_atoms": 0.125, "formation_energy_eV_per_atom": -3.351, "structure_is_by_analogy": true}], "energy_above_that_mixture_meV_per_atom": 6}, "structure": {"cell": {"a": 5.416, "b": 5.551, "c": 7.732, "alpha": 90.39, "beta": 90.53, "gamma": 89.97}, "sites": [["Li", "1a", 0, 0, 0], ["Eu", "2i", 0.0141, 0.4387, 0.2307], ["Eu", "2i", 0.4913, 0.9571, 0.2359], ["Ti", "1b", 0, 0, 0.5], ["Ti", "1e", 0.5, 0.5, 0], ["Ti", "1h", 0.5, 0.5, 0.5], ["O", "2i", 0.0892, 0.9746, 0.7353], ["O", "2i", 0.2129, 0.707, 0.4492], ["O", "2i", 0.2126, 0.6917, 0.0419], ["O", "2i", 0.2927, 0.2118, 0.4528], ["O", "2i", 0.3085, 0.213, 0.0396], ["O", "2i", 0.4157, 0.4819, 0.7448]], "relaxed_in": "r²SCAN", "before_relaxation": {"source": "a guess, made by putting other elements into another crystal's structure, and relaxing or resizing it with learned potentials", "space_group": "P-1", "cell": {"a": 5.396, "b": 5.58, "c": 7.715, "alpha": 90.41, "beta": 90.37, "gamma": 90.15}, "sites": [["Li", "1a", 0, 0, 0], ["Eu", "2i", 0.0117, 0.4371, 0.2322], ["Eu", "2i", 0.4896, 0.9535, 0.2349], ["Ti", "1b", 0, 0, 0.5], ["Ti", "1e", 0.5, 0.5, 0], ["Ti", "1h", 0.5, 0.5, 0.5], ["O", "2i", 0.0899, 0.9763, 0.7367], ["O", "2i", 0.2104, 0.7048, 0.4503], ["O", "2i", 0.2108, 0.6909, 0.0417], ["O", "2i", 0.294, 0.2106, 0.4508], ["O", "2i", 0.3089, 0.2128, 0.0416], ["O", "2i", 0.4133, 0.4776, 0.7452]]}}, "notes_on_the_results": {"notes": ["Through its 6 O, Li shares faces with 2 Eu, edges with 4 Eu, and corners with 2 Eu and 6 Ti. Through its 8 O, Eu1 shares faces with 1 Li and 1 Ti, edges with 4 Eu and 4 Ti, and corners with 1 Li, 6 Eu and 1 Ti. Through its 8 O, Eu2 shares faces with 2 Ti, edges with 2 Li, 4 Eu and 2 Ti, and corners with 6 Eu and 2 Ti. Through its 6 O, Ti1 shares faces with 2 Eu, edges with 4 Eu, and corners with 2 Li, 2 Eu and 4 Ti (Ti–O–Ti 151 to 152°). Through its 6 O, Ti2 shares faces with 2 Eu, edges with 4 Eu, and corners with 4 Li, 2 Eu and 2 Ti (Ti–O–Ti 153°). Through its 6 O, Ti3 shares faces with 2 Eu, edges with 4 Eu, and corners with 2 Eu and 6 Ti (Ti–O–Ti 151 to 153°).", "The formation energy is relative to bcc Li, distorted bcc Eu (antiferromagnetic in r²SCAN), ω-Ti (lower in r²SCAN than its usual form) and O₂ molecules.", "The relaxed crystal is itself among the listed phases, one built by analogy with a form of LiLa₄Ti₃O₁₂.", "Its Eu has a moment of about 6 μB, which marks it as trivalent, or nearly so. The real trivalent ion has no moment in its ground state, since its orbital moment, which is left out here, cancels its spin. r²SCAN also puts its one empty majority-spin 4f level at or just above the Fermi level, which closes any real gap or makes it far too narrow.", "Its Fermi level lies less than 0.1 eV above a gap of about 0.4 eV, with 1 electron between them for every 20 atoms, and about 0.2 eV below a gap of about 1.0 eV, with 3 holes between them for every 20 atoms. r²SCAN puts europium's filled 4f states too high, which often closes a gap, and then makes its magnetic order unreliable. In that functional the crystal's electrons nearly fill whole bands, so the real one may well be a semiconductor."]}, "run_times": {"relaxation_and_ground_state": ["The learned potential PET-OMat, first guess at the structure, which DFT may not use (20 atoms): 9 s on 4 vCPUs (Intel Xeon).", "r²SCAN single point, 25 runs (spin-polarised): from 10 s (20 atoms, 90 k-points, light settings) to 2.7 min (40 atoms, 210 k-points) on 16 vCPUs, summing to 17 min.", "r²SCAN relaxation, 2 runs (20 atoms, spin-polarised): 82 s (168 k-points, 5 steps) and 1.8 min (180 k-points, 6 steps) on 16 vCPUs (Intel Xeon).", "r²SCAN single point with band energies, 4 runs (20 atoms, 420 k-points, spin-polarised): from 50 s (bands at 45 k-points) to 2.4 min (bands at 227 k-points) on 16 vCPUs (Intel Xeon), summing to 6.2 min.", "Together these used 7.1 vCPU-hours."]}}